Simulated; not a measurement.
{"formula": "Cu6Zn3As4S12", "space_group": "R3", "property": "point defect", "of": {"defect": "Co on Zn's site"}, "method": {"name": "HSE06 supercell at one k-point, with the atoms held where r²SCAN left them after a search in PBEsol, and corrected for its size", "program": "VASP 6.6.1, with our DFT code for the band gap and the permittivities, and pydefect 0.10.1 for the correction", "known_error": "Twelve levels of V to Ni in five semiconductors, none an oxide or halide, lay 0.2 eV too near the valence band on average and up to 0.75."}, "notes": ["Charges from +3 to −3 were calculated, in a supercell of 50 atoms whose images lie 9.9 Å apart. There, at one mean-value k-point, away from Γ, VASP relaxed 38 defect structures with PBEsol, and then, with r²SCAN, the best at each charge that the defect held. A relaxation stops, often at its first step in the second functional, once it is predicted to gain under 4 meV more in the first or 8 meV in the second, and that gain is counted. One that runs out of steps may have up to 50 meV left. The size correction (after Kumagai and Oba) uses a static permittivity of 12.1 to 12.3 by axis.", "Only the nearest neighbours are listed, so longer bonds may be left out.", "The remaining notes are on the crystal's structure and ground state.", "r²SCAN puts Cu's and Ag's filled d levels too high, so such a compound's gap is typically 0.6 to 1.1 eV too narrow, and can close."], "caution": "Some of these results are doubtful; see the notes after them.", "structure": {"cell": {"a": 13.43, "c": 9.141}, "sites": [["Cu", "9b", 0.037, 0.592, 0], ["Cu", "9b", 0.0526, 0.1674, 0.6776], ["Zn", "9b", 0.1067, 0.3584, 0.9963], ["As", "3a", 0, 0, 0.3121], ["As", "9b", 0.1629, 0.1168, 0.9969], ["S", "9b", 0.0311, 0.5977, 0.7501], ["S", "9b", 0.0453, 0.1694, 0.4274], ["S", "9b", 0.1052, 0.3551, 0.7393], ["S", "9b", 0.1921, 0.1317, 0.7541]], "relaxed_in": "r²SCAN", "starting_structure": "a calculated one from the Materials Cloud three-dimensional crystals database, as copied in the data set Massive Atomic Diversity"}, "values": {"host_band_gap_eV": 1.64, "stable_charges": null, "transition_levels": [{"charges": "0/-1", "above_valence_band_eV": 1.18, "below_conduction_band_eV": 0.46}, {"charges": "-1/-3", "above_valence_band_eV": null, "below_conduction_band_eV": null}]}, "ground_state": {"method": "r²SCAN", "program": "our DFT code", "energy_above_hull_meV_per_atom": 32, "magnetic_order": "none"}, "notes_on_the_results": {"notes": ["VASP then ran HSE06 on six of the defect's structures and on the perfect cell, with the atoms held. Those are the states that were stable in r²SCAN or might become so, with any other spin that lay lowest in PBEsol but that neither of the two could hold, and the hybrid hasn't tested any other charge. The valence-band top is the perfect cell's highest level, moved by r²SCAN's step from its k-point to the true top, and the gap of 1.6 eV is HSE06's by our DFT code.", "The study in r²SCAN has these doubts. At a charge of −3 the last two electrons are bound hardly more deeply, if at all, than a pair that the perfect crystal holds by itself. So they may well be the host's, and that charge isn't counted. Whether a charge more negative than −1 is stable isn't known, since that turns on an energy that this method can't give. The hybrid ran only on its structures, so a level beside a charge of −3 isn't settled here either.", "As the Fermi level rises through the gap, the defect's charge seems to go from 0 to −1, then −3. (0/−1) lies 1.18 eV above the valence-band top and 0.46 eV below the conduction-band bottom. (−1/−3) isn't settled, and came out 1.58 eV above the valence-band top and 0.06 eV below the conduction-band bottom. It takes more than one electron at once (negative U), and there the charge −2 lies 0.21 eV higher. No positive state was found to be stable in the gap.", "At a charge of 0, with three unpaired electrons and 89% of the atoms' spin on one Co, it has 4 S at 2.26 to 2.32 Å, where Zn had 4 S at 2.32 to 2.37 Å. At a charge of −1, with two unpaired electrons and 92% of the atoms' spin on one Co, it has 4 S at 2.25 to 2.31 Å, where Zn had 4 S at 2.32 to 2.37 Å. At a charge of −3, with two unpaired electrons and 92% of the atoms' spin on one Co, it has 4 S at 2.27 to 2.31 Å, where Zn had 4 S at 2.32 to 2.37 Å.", "In HSE06 some of the charge is in a band at a charge of +3 and +1, so those are left out.", "Where Co has a partly filled d or f shell, its levels are less sure, since its structures and spins come from semilocal functionals, and a hybrid too can misplace such a shell. That near the conduction-band bottom, and at so high a charge, (−1/−3) may not lie in the gap at all, given the error of the correction for the cell's size."]}, "run_times": {"this_property": ["Our DFT code, r²SCAN single point (25 atoms, 3×3×3 k-mesh): 21 s on 4 vCPUs (AMD EPYC).", "Our DFT code, HSE06 single point with band energies (25 atoms, 28 k-points, bands at 2 k-points): 4.5 min on 16 vCPUs (AMD EPYC).", "Our DFT code, r²SCAN single point with band energies (25 atoms, 54 k-points, bands at 4 k-points): 17 s on 16 vCPUs (AMD EPYC).", "Our DFT code, r²SCAN DFPT Γ-point phonons, permittivity and Born charges with their ground state (25 atoms, 4×4×4 k-mesh, further k-points of its own for the field's response): 6.5 min on 16 vCPUs (AMD EPYC).", "pydefect, finite-size charge corrections, 50 runs: 2 to 4 s each on 4 vCPUs (AMD EPYC), summing to 2.1 min.", "Its runs, timed or not, include those on the perfect crystal, and the semilocal search for the defect's structures."]}}